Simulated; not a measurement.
{"formula": "Cu2BeGeSe4", "space_group": "I-42m", "property": "Raman spectrum", "method": {"name": "harmonic modes at Γ, from force constants by perturbation theory in r²SCAN", "program": "The DFT code, with our own scripts for the modes and their symmetries", "known_error": "In our tests on 8 metals, half of 23 measured Raman lines were met within 2.1%, but three were 13 to 15% off."}, "notes": ["Only a few kinds of bond are examined in naming a mode's motion, so it may also stretch others.", "The lines' areas aren't calculated.", "The k-points can move a metal's low modes far: in our tests a denser mesh raised one by half in one metal, and made a large imaginary one real in another.", "The remaining notes are on the crystal's structure and ground state.", "r²SCAN puts Cu's and Ag's filled d levels too high, so such a compound's gap is typically 0.6 to 1.1 eV too narrow, and can close."], "caution": "Some of these results are doubtful; see the notes after them.", "values": {"lines_allowed_by_symmetry": 14, "strongest_line_cm-1": null, "strongest_line_percent_of_area": null, "strongest_line_efficiency_1e-9_per_cm_per_sr": null, "total_efficiency_1e-9_per_cm_per_sr": null, "lines": [{"frequency_cm-1": 77, "symmetry": "E", "kinetic_energy_and_motion": "Se 46%, Cu 33%, Ge 19%"}, {"frequency_cm-1": 80, "symmetry": "B1", "kinetic_energy_and_motion": "Cu 70%, Se 30%"}, {"frequency_cm-1": 103, "symmetry": "E", "kinetic_energy_and_motion": "Cu 61%, Se 35%"}, {"frequency_cm-1": 125, "symmetry": "B2", "kinetic_energy_and_motion": "Se 60%, Ge 31%"}, {"frequency_cm-1": 176, "symmetry": "B2", "kinetic_energy_and_motion": "Cu 72%, Se 27%; stretches Cu–Se"}, {"frequency_cm-1": 176, "symmetry": "A1", "kinetic_energy_and_motion": "Se 100%"}, {"frequency_cm-1": 182, "symmetry": "E", "kinetic_energy_and_motion": "Se 54%, Cu 41%; stretches Cu–Se"}, {"frequency_cm-1": 197, "symmetry": "E", "kinetic_energy_and_motion": "Se 60%, Cu 40%; stretches Cu–Se"}, {"frequency_cm-1": 202, "symmetry": "A1", "kinetic_energy_and_motion": "Se 100%"}, {"frequency_cm-1": 234, "symmetry": "B1", "kinetic_energy_and_motion": "Se 70%, Cu 30%; stretches Cu–Se"}, {"frequency_cm-1": 243, "symmetry": "E", "kinetic_energy_and_motion": "Ge 59%, Se 41%"}, {"frequency_cm-1": 247, "symmetry": "B2", "kinetic_energy_and_motion": "Ge 52%, Se 46%"}, {"frequency_cm-1": 410, "symmetry": "E", "kinetic_energy_and_motion": "Be 95%; stretches Be–Se"}, {"frequency_cm-1": 491, "symmetry": "B2", "kinetic_energy_and_motion": "Be 91%; stretches Be–Se"}], "optical_modes_by_where_symmetry_allows_them": {"Raman": "2A1 + 2B1", "Raman and infrared": "4B2 + 6E", "neither Raman nor infrared": "A2"}}, "structure": {"cell": {"a": 5.382, "c": 11.213}, "sites": [["Cu", "4d", 0, 0.5, 0.25], ["Be", "2a", 0, 0, 0], ["Ge", "2b", 0, 0, 0.5], ["Se", "8i", 0.238, 0.238, 0.1225]], "relaxed_in": "r²SCAN", "starting_structure": "a calculated one, made by putting other elements into a structure from the Materials Project or the Crystallography Open Database and relaxing it with the learned potential PET-OMat"}, "ground_state": {"method": "r²SCAN", "program": "dft", "energy_above_hull_meV_per_atom": 36, "magnetic_order": "none"}, "notes_on_the_results": {"notes": ["In r²SCAN the crystal has no gap, so any laser would be in resonance.", "A separate calculation of its harmonic spectrum, by frozen waves, found no imaginary mode at its own wavevectors."]}, "run_times": {"this_property": ["r²SCAN DFPT Γ-point phonons with their ground state (8 atoms, 600 k-points): 12 min on 16 vCPUs (AMD EPYC)."]}}